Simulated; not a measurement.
{"formula": "TlAgPbF6", "space_group": "P4_2nm", "property": "Bader charges", "method": {"name": "r²SCAN, with Bader's analysis of the density", "program": "our DFT code", "known_error": "In our tests on over 100 crystals, our DFT code's and VASP's mean charges of an element differed by 0.01 e in the median, and by about 0.3 e at most, in perchlorates, where our DFT code's match a calculation with all the electrons."}, "notes": ["A Bader charge is not an oxidation state: in a salt it's usually smaller, and in an alloy it also counts how the atoms share the space.", "Our own script averages the atoms' charges, and gives any maximum of the density on a bond between two like atoms of a non-metal or metalloid to those atoms.", "The values leave out spin–orbit coupling.", "The remaining notes are on the crystal's structure and ground state.", "r²SCAN puts Cu's and Ag's filled d levels too high, so such a compound's gap is typically 1 to 2 eV too narrow, and can close."], "values": {"mean_charges_e": {"Tl": 1.91, "Ag": 0.82, "Pb": 1.65, "F": -0.73}, "mean_basin_volumes_Å3": {"Tl": 15.7, "Ag": 20.9, "Pb": 22.6, "F": 16.8}}, "structure": {"cell": {"a": 5.361, "c": 11.172}, "sites": [["Tl", "2a", 0, 0, 0], ["Ag", "2a", 0, 0, 0.3347], ["Pb", "2a", 0, 0, 0.6664], ["F", "4c", 0.1842, 0.1842, 0.1503], ["F", "4c", 0.1878, 0.1878, 0.8518], ["F", "4c", 0.2113, 0.2113, 0.505]], "relaxed_in": "r²SCAN", "starting_structure": "a calculated one from the Alexandria database"}, "ground_state": {"method": "r²SCAN", "program": "our DFT code", "energy_above_hull_meV_per_atom": 57, "magnetic_order": "none"}, "run_times": {"this_property": ["Our DFT code, r²SCAN single point with Bader charges (18 atoms, 128 k-points): 36 s on 4 vCPUs (Intel Xeon)."]}}